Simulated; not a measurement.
{"formula": "CsGdHgSe3", "space_group": "Cmcm", "property": "altermagnetism and spin splitting", "method": {"name": "r²SCAN+rVV10", "program": "dft", "known_error": "Its classing of a given order agreed with a second analysis for all 137 antiferromagnets in our tests, so it is as sure as the calculated order and structure."}, "notes": ["The values leave out spin–orbit coupling.", "The remaining notes are on the crystal's structure and ground state.", "The gap in r²SCAN+rVV10 is typically 20 to 30% too narrow, by our tests.", "r²SCAN+rVV10 can choose the wrong magnetic order, or give one to a crystal that really has none."], "values": {"is_altermagnet": false, "largest_spin_moment_within_a_sphere_μB": 6.99, "best_other_order_less_best_altermagnet_meV_per_magnetic_atom": -1.1}, "structure": {"cell": {"a": 4.27, "b": 15.812, "c": 11.096}, "sites": [["Cs", "4c", 0, 0.2564, 0.25], ["Gd", "4a", 0, 0, 0], ["Hg", "4c", 0, 0.5479, 0.25], ["Se", "4c", 0, 0.9395, 0.25], ["Se", "8f", 0, 0.3768, 0.5421]], "relaxed_in": "r²SCAN+rVV10", "starting_structure": "a measured one from the Crystallography Open Database"}, "ground_state": {"method": "r²SCAN+rVV10", "program": "dft", "energy_above_hull_meV_per_atom": 0, "magnetic_order": "antiferromagnetic"}, "notes_on_the_results": {"notes": ["In the calculated order, spins are opposed in all of the Gd–Gd pairs at 4.27 Å and in all at 5.55 Å. The real crystal's pattern can be another.", "It isn't an altermagnet, since a translation takes one spin's atoms to the other's, which makes the two spins' bands the same at every k-point. Of the orders that were searched, the best altermagnet lies 1.1 meV per Gd higher. That compares the best order of each sort on the structure and k-points of the search's rougher runs, and so leaves out what each gains by relaxing."]}}